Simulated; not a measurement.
{"formula": "FeCo4Ga3", "space_group": "R-3m", "property": "magnetic ground state among collinear orders", "method": {"name": "r²SCAN", "program": "dft", "known_error": "On metals of V to Ni other than oxides and halides in our tests, it told rightly whether a magnet has a net moment or is an antiferromagnet in 82 of 96, made strong magnets' net moments 14% too large on average, and gave moments to 13 of 22 that have no magnetic order. Its competing phases and elements may have used one too. Put on one zero, their energies agreed within 0.13 meV per atom in nine of ten, but about one magnetic run in fifty ended in another state."}, "notes": ["The moments are spins alone, and a site's is that within a sphere whose radius is about 0.4 of its atom's shortest bond.", "A label such as Co1 counts that element's sites, in the structure's order.", "r²SCAN puts the magnetic metals Cr, Fe and Co too low in energy beside many of their compounds, so one that has been made can seem unstable, most of all where that element is among its competing phases.", "r²SCAN can give a metal moments that are too large, or that the real one lacks, and can choose the wrong order."], "caution": "Some of these results are doubtful; see the notes after them.", "structure": {"cell": {"a": 4.028, "c": 19.893}, "sites": [["Fe", "3a", 0, 0, 0], ["Co", "6c", 0, 0, 0.1255], ["Co", "6c", 0, 0, 0.3749], ["Ga", "3b", 0, 0, 0.5], ["Ga", "6c", 0, 0, 0.2527]], "relaxed_in": "r²SCAN", "starting_structure": "a guess, made by putting other elements into another crystal's structure, and relaxing or resizing it with learned potentials"}, "values": {"magnetic_order": "antiferromagnetic", "kind_of_order_is_decided_in_this_method": true, "net_moment_μB_per_formula_unit": 0.0, "site_moments_μB": {"Fe": [3.04, -3.04], "Co1": [0.95, -0.95], "Co2": [1.34, -1.34], "Ga2": [0.03, -0.03]}, "list_of_orders": [{"order": "the ground state's order (spins opposed in none of the Co2–Fe pairs at 2.46 Å and all of the Co2–Co2 pairs at 4.99 Å)", "energy_meV_per_magnetic_atom": -0.6}, {"order": "parallel spins", "energy_meV_per_magnetic_atom": 0}, {"order": "spins opposed in 1/6 of the Co2–Fe pairs at 2.46 Å and all of the Co2–Co2 pairs at 4.99 Å", "energy_meV_per_magnetic_atom": 29}]}, "ground_state": {"method": "r²SCAN", "program": "dft", "energy_above_hull_meV_per_atom": 23}, "notes_on_the_results": {"notes": ["By their coarse meshes of k-points, the list's energies can be several meV off.", "Learned potentials relaxed some other structures of this formula and put them higher, and DFT didn't calculate them, so one may still be lower.", "Spins are parallel out to 2.50 Å, and opposed in all of the Co1–Co1 pairs at 2.84 Å and in none of the Co2–Co2 pairs at 2.85 Å.", "This is the lowest state found from 24 collinear starts. The list's distances and energies, per Fe or Co atom, are from rougher runs with fewer k-points, on the structure relaxed from parallel spins. With the two compared states relaxed and with the full k-points, this state lies 4.6 meV per Fe or Co atom below parallel spins. The list leaves out further states, from +63 up."]}}